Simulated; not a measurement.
{"formula": "SrPt3Ga4", "space_group": "P4/mmm", "property": "Bader charges", "method": {"name": "r²SCAN, with Bader's analysis of the density", "program": "our DFT code", "known_error": "In our tests on over 100 crystals, our DFT code's and VASP's mean charges of an element differed by 0.01 e in the median, and by about 0.3 e at most, in perchlorates, where our DFT code's match a calculation with all the electrons."}, "notes": ["Sites are numbered by element in the order of the structure's list, and are given only where an element's atoms differ by 0.05 e or more.", "A Bader charge is not an oxidation state: in a salt it's usually smaller, and in an alloy it also counts how the atoms share the space.", "Our own script averages the atoms' charges, and gives any maximum of the density on a bond between two like atoms of a non-metal or metalloid to those atoms.", "Electrons between the atoms, as in an electride, count as an atom's unless the density has a maximum there.", "The values leave out spin–orbit coupling."], "structure": {"cell": {"a": 4.299, "c": 8.265}, "sites": [["Sr", "1a", 0, 0, 0], ["Pt", "1b", 0, 0, 0.5], ["Pt", "2h", 0.5, 0.5, 0.1665], ["Ga", "4i", 0, 0.5, 0.3271]], "relaxed_in": "r²SCAN", "starting_structure": "a calculated one from the Alexandria database"}, "values": {"mean_charges_e": {"Sr": 1.44, "Pt": -1.31, "Ga": 0.62}, "charges_of_unlike_sites_e": {"Pt1": -1.4, "Pt2": -1.27}, "mean_basin_volumes_Å3": {"Sr": 18.1, "Pt": 25.6, "Ga": 14.4}}, "ground_state": {"method": "r²SCAN", "program": "our DFT code", "energy_above_hull_meV_per_atom": 37, "magnetic_order": "none"}, "run_times": {"this_property": ["Our DFT code, r²SCAN single point with Bader charges (8 atoms, 576 k-points): 24 s on 4 vCPUs (AMD EPYC)."]}}